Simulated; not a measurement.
{"formula": "Mn3PdO8", "space_group": "R-3m", "property": "phonon spectrum", "method": {"name": "harmonic phonons by finite displacements in r²SCAN+U+rVV10", "program": "The DFT code for the forces and phonopy 4.13 for the dynamical matrices, with our own scripts for the force constants, their interpolation and the sums", "known_error": "In our tests of r²SCAN on magnetic insulators, mostly with a U, the highest optical frequency at Γ, without any longitudinal shift, was typically 1% from the measured one and at worst 35% (17 crystals), and the entropy, which lacks the spins' part, up to 22% too low (4). Those tests had phonopy's usual interpolation, and not this one, which hasn't been tested against measurement. It's least sure for the softest sound waves, which it can make too stiff or too soft, and so for the displacements, above all in layers, chains or molecules."}, "notes": ["The force constants are from frozen waves at 4 distinct wavevectors, on a superlattice that is at least 11 Å across. One further wave was calculated apart, and the interpolation doesn't use it.", "The LO–TO splitting is from Born charges and ε∞ found by perturbation theory with PBEsol+U, on the crystal as relaxed in PBEsol+U, with a U of 3.9 eV on Mn, so the longitudinal modes and the highest frequency are less sure than the rest.", "The optical frequencies at Γ are without the shift of the longitudinal modes.", "The sums over the modes are given whether or not the crystal survives to each temperature, and leave out anharmonicity, thermal expansion and the spins' part.", "An instability between the calculated wavevectors could be missed, as could a weak one to a uniform strain.", "The Debye temperature is that of a Debye spectrum with the same mean frequency, and can lie far from the usual one, which rests on the sound waves.", "Wavevectors q are in the reciprocal axes of the conventional cell.", "The remaining notes are on the crystal's structure and ground state.", "In our tests on oxides, the gap in r²SCAN with a U missed measured ones by 0.5 eV on average, and was about as often too wide as too narrow.", "r²SCAN+U+rVV10 can choose the wrong magnetic order, or give one to a crystal that really has none."], "caution": "Some of these results are doubtful; see the notes after them.", "structure": {"cell": {"a": 5.818, "c": 13.163}, "sites": [["Mn", "9d", 0.5, 0, 0.5], ["Pd", "3b", 0, 0, 0.5], ["O", "6c", 0, 0, 0.2384], ["O", "18h", 0.1604, 0.8396, 0.0937]], "relaxed_in": "r²SCAN+U+rVV10 (U = 1.7 eV on Mn)", "starting_structure": "a calculated one, made by putting other elements into a structure from the Materials Project or the Crystallography Open Database and relaxing it with the learned potential PET-OMat"}, "values": {"has_imaginary_modes": false, "highest_frequency_cm-1": 672, "optical_frequencies_at_gamma_cm-1": [181, 199, 199, 256, 256, 268, 373, 373, 434, 436, 436, 438, 458, 458, 481, 489, 489, 489, 497, 497, 534, 534, 543, 548, 548, 569, 599, 599, 604, 615, 615, 615, 621], "highest_longitudinal_frequency_at_gamma_cm-1": 672, "frequencies_at_zone_boundary_cm-1": {"q = (0, 0, 3/2)": [41, 41, 77, 195, 210, 210, 255, 255, 266, 374, 374, 436, 450, 450, 454, 456, 456, 478, 488, 496, 496, 502, 502, 529, 529, 547, 547, 552, 556, 593, 593, 598, 604, 604, 615, 642], "q = (1/2, 0, 1/2)": [99, 102, 158, 170, 174, 184, 231, 271, 303, 310, 339, 399, 427, 451, 454, 480, 488, 492, 493, 510, 526, 526, 529, 542, 546, 548, 569, 569, 574, 575, 592, 601, 607, 609, 665, 670], "q = (0, 1/2, 1)": [101, 106, 163, 176, 184, 194, 230, 269, 302, 309, 344, 403, 429, 441, 455, 481, 485, 498, 500, 510, 528, 530, 531, 546, 551, 557, 562, 568, 571, 578, 579, 605, 614, 614, 638, 646]}, "dispersion_cm-1": {"(ζ, 0, 0)": {"ζ = 0": [0, 0, 0, 181, 199, 199, 256, 259, 268, 373, 374, 434, 436, 436, 438, 458, 481, 489, 489, 489, 494, 497, 504, 534, 543, 548, 548, 569, 599, 599, 604, 615, 615, 615, 621, 672], "ζ = 3/4*": [71, 92, 144, 169, 190, 195, 232, 272, 280, 351, 361, 406, 435, 457, 459, 469, 481, 491, 495, 501, 511, 515, 522, 529, 541, 552, 555, 558, 586, 589, 595, 596, 604, 611, 633, 645], "ζ = 3/2": [101, 106, 163, 176, 184, 194, 230, 269, 302, 309, 344, 403, 429, 441, 455, 481, 485, 498, 500, 510, 528, 530, 531, 546, 551, 557, 562, 568, 571, 578, 579, 605, 614, 614, 638, 646]}, "(ζ, ζ, 0)": {"ζ = 0": [0, 0, 0, 181, 199, 199, 256, 259, 268, 373, 374, 434, 436, 436, 438, 458, 481, 489, 489, 489, 494, 497, 504, 534, 543, 548, 548, 569, 599, 599, 604, 615, 615, 615, 621, 672], "ζ = 1/3*": [108, 122, 123, 193, 195, 206, 214, 275, 275, 298, 380, 381, 425, 460, 466, 467, 487, 494, 507, 512, 512, 526, 541, 546, 552, 553, 565, 565, 576, 578, 593, 596, 610, 632, 636, 645], "ζ = 1/2": [101, 106, 163, 176, 184, 194, 230, 269, 302, 309, 344, 403, 429, 441, 455, 481, 485, 498, 500, 510, 528, 530, 531, 546, 551, 557, 562, 568, 571, 578, 579, 605, 614, 614, 638, 646]}, "(0, 0, ζ)": {"ζ = 0": [0, 0, 0, 181, 199, 199, 256, 256, 268, 373, 373, 434, 436, 436, 438, 458, 458, 481, 489, 489, 489, 497, 497, 534, 534, 546, 548, 548, 569, 599, 599, 608, 615, 615, 621, 626], "ζ = 3/4*": [33, 33, 55, 188, 204, 204, 256, 256, 268, 374, 374, 436, 443, 443, 446, 457, 457, 480, 489, 490, 490, 499, 499, 532, 532, 547, 547, 547, 562, 595, 595, 601, 611, 611, 621, 634], "ζ = 3/2": [41, 41, 77, 195, 210, 210, 255, 255, 266, 374, 374, 436, 450, 450, 454, 456, 456, 478, 488, 496, 496, 502, 502, 529, 529, 547, 547, 552, 556, 593, 593, 598, 604, 604, 615, 642]}}, "density_of_states": {"bin_width_cm-1": 40, "percent_of_modes": [0, 2, 3, 4, 6, 4, 4, 3, 4, 3, 4, 9, 14, 16, 12, 10, 3]}, "mean_frequency_cm-1": 437, "mean_frequency_by_element_cm-1": {"Mn": 330, "Pd": 270, "O": 498}, "debye_temperature_of_the_mean_frequency_K": 838, "widest_gap_cm-1": 0, "zero_point_energy_meV_per_atom": 81.3, "vibrational_free_energy_meV_per_atom": {"50 K": 81, "100 K": 80, "200 K": 75, "298 K": 64, "600 K": -3, "1000 K": -145}, "vibrational_entropy_J_per_K_mol_atoms": {"50 K": 0.6, "100 K": 2.5, "200 K": 7.9, "298 K": 13.7, "600 K": 27.9, "1000 K": 39.9}, "isochoric_heat_capacity_J_per_K_mol_atoms": {"50 K": 1.4, "100 K": 4.4, "200 K": 12.0, "298 K": 17.1, "600 K": 22.5, "1000 K": 24.0}, "isochoric_specific_heat_at_298_K_J_per_g_K": 0.515, "mean_on_site_force_constant_N_per_m": {"Mn": 437, "Pd": 646, "O": 249}, "rms_displacement_along_one_axis_at_298_K_Å": {"Mn": 0.067, "Pd": 0.063, "O": 0.076}, "rms_displacement_along_one_axis_at_0_K_Å": {"Mn": 0.036, "Pd": 0.03, "O": 0.051}, "rms_displacement_by_axis_at_298_K_Å": {"Mn": {"c": 0.087, "perpendicular to c": 0.054}, "Pd": {"c": 0.081, "perpendicular to c": 0.051}, "O": {"c": 0.087, "perpendicular to c": 0.069}}}, "ground_state": {"method": "r²SCAN+U+rVV10", "program": "dft", "energy_above_hull_meV_per_atom": 81, "magnetic_order": "ferromagnetic", "kind_of_order_is_decided_in_this_method": false}, "notes_on_the_results": {"notes": ["For the interpolation, each force constant, apart from the dipoles' part, which is summed by Ewald's method, is shared among its pair's periodic images, with weights that fall as the seventh power of their distance, and the shares are then adjusted to meet Born and Huang's conditions of rotational invariance and zero stress. That leaves the modes at the superlattice's own wavevectors as they were calculated.", "Calculated apart, the lowest mode is 24 cm⁻¹ at q = (0, 0, 3/5), where the interpolation gives 29.", "The zone's boundary is listed only where a wave doubles the cell. The softest mode there has 42% of its kinetic energy on Mn, 31% on O and 27% on Pd, and moves the atoms mostly perpendicular to c.", "The spectrum has no gap wider than 6 cm⁻¹.", "The displacements are rough, since they rest on long waves that slide layers, chains or molecules past one another.", "The forces are those of its calculated ferromagnetic order at 0 K.", "The dispersion's lines are in the reciprocal axes of the conventional cell, and run from Γ up to the wave that doubles the primitive cell. A point with * is interpolated, which is least sure for the lowest branches, and can make a real mode imaginary, or an imaginary one real. At ζ = 0 the longitudinal modes have their shift for that direction.", "The remaining notes are on the crystal's structure and ground state.", "The magnetic order is undecided, since the lowest states are too close to rank with confidence.", "The gap depends on the order: in r²SCAN+U+rVV10 and on the same k-points, another state, with opposed spins and no net moment, has a gap that is 0.13 eV wider."]}, "run_times": {"this_property": ["r²SCAN+U+rVV10 single point (12 atoms, 6×6×6 k-mesh, spin-polarised): 16 s on 4 vCPUs (AMD EPYC).", "r²SCAN+U+rVV10 single point, 46 runs (spin-polarised): from 17 s (12 atoms, 6×6×6 k-mesh) to 3.4 min (60 atoms, 49 k-points) on 16 vCPUs, summing to 42 min.", "PBEsol+U single point (12 atoms, 4×4×4 k-mesh, spin-polarised): 5 s on 4 vCPUs (AMD EPYC).", "PBEsol+U relaxation, 2 runs (12 atoms, 4×4×4 k-mesh, spin-polarised): 11 s (2 steps) and 12 s (10 steps) on 4 vCPUs.", "PBEsol+U relaxation (12 atoms, 320 k-points, spin-polarised, 2 steps): 8 s on 16 vCPUs (Intel Xeon).", "PBEsol+U single point with band energies, 3 runs (12 atoms, 320 k-points, spin-polarised): from 22 s (bands at 32 k-points) to 29 s (bands at 60 k-points) on 4 vCPUs (Intel Xeon), summing to 80 s.", "PBEsol+U DFPT permittivity and Born charges with their ground state (12 atoms, 5×5×5 k-mesh, further k-points of its own for the field's response, spin-polarised): 26 s on 16 vCPUs (Intel Xeon).", "phonopy, phonon spectrum and thermal properties from given force constants (12 atoms): 3 s on 4 vCPUs (AMD EPYC).", "phonopy, phonon spectrum and thermal properties from given force constants (12 atoms): 18 s on 1 vCPU (Intel Xeon).", "phonopy, phonon density of states from given force constants (12 atoms): 6 s on 1 vCPU (Intel Xeon).", "phonopy, phonon dispersion from given force constants (12 atoms): 1 s on 1 vCPU (Intel Xeon).", "Together these used 11 vCPU-hours."]}}